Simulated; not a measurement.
{"property": "capture of carriers at a defect's level", "host": "crystalline InGaZnO₄, with Ga and Zn ordered in rows", "formula": "InGaZnO4", "space_group": "P2/m", "defect": "Li on a site of Zn next to N on a site of O", "symbol": "Li_Zn–N_O", "level": "(0/-1)", "lies_on": "site 3 of O's 4 kinds (2 Ga and 2 Zn at a mean 2.03 Å in the crystal)", "method": "Every value is calculated by DFT, and not measured, in our plane-wave PAW DFT code. Each is under its method's name: the screened hybrid HSE06; DD-r²SCAN, which is r²SCAN with a share of 1/ε∞ = 0.247 of unscreened exact exchange; the middle-range hybrid HISS; or plain r²SCAN, whose gap is too narrow. The cell has 168 sites, on r²SCAN's lattice, with one mean-value k-point and smooth cutoffs centred on 510 eV (HSE06 and HISS) and 540 eV (DD-r²SCAN and r²SCAN). Each charge's start came from a search of many sites, shapes and spins in r²SCAN and HSE06, on an earlier build. HSE06 relaxed those starts. To find two states that a downhill path joins, one charge's structure is then given the other charge and relaxed. Each method relaxed both states at those spins, and followed each along the line through the minima, with closed shells kept unpolarised. Lower electronic states were searched for at both minima's structures, and not at the other points. The points take a looser SCF tolerance than the default, which moved a test's energy by under 0.2 meV. Where the carrier leaves its orbital on the defect, the difference of the two curves is extended as a straight line. Levels have Kumagai and Oba's correction (Phys. Rev. B 89, 195205), and count from that method's own band edges. The ions beyond the cell are added, as a second vibration that a point charge displaces, to the relaxation energies, Huang–Rhys factors, light, barriers and cross-sections. Cross-sections follow Alkauskas, Yan and Van de Walle (Phys. Rev. B 90, 075202), on each method's anharmonic curves. All take HSE06's electron–phonon coupling with the bands within 26 meV of the edge, uncorrected for the cell's charge, and a point charge's Sommerfeld factor at HSE06's harmonic mean mass. That analysis is by our own code. There is no spin–orbit coupling, dispersion term, vibrational entropy or narrowing of the gap by vibrations.", "lab_check": {"result": "This kind missed most of the marks that were set before it was compared with measurements. Only its levels passed. The figures are HSE06's, mostly for Si, Ge and GaN, and no gate oxide or silicon nitride was checked.", "levels": "Passed in HSE06 and DD-r²SCAN, and missed in the other two. 55 of 57 were found, and missed by 0.13 eV on average (10% of the gap), and by up to 0.67. DD-r²SCAN's missed by 0.13, HISS's by 0.18 and r²SCAN's by 0.28. Differences within a host missed by 0.14 eV, which is 90% of their mean size, though those over 0.2 eV had the right sign in 93% of pairs. The only three in oxides (Ga₂O₃ and ZnO) were all about 0.4 eV too shallow (34 to 71% of their depth). HSE06's gaps of GaN and AlN are 8% too narrow, and the other hybrids' 5 to 16% too wide. Oxides' gaps may be further off.", "relaxation_energies": "Missed. 20 were too large by 0.17 eV on average (53% of the measured mean), as an offset and not a factor, and the other hybrids' were larger still. In GaN about 0.07 eV of that comes from how the measured ones are defined. Changes within a host were good to 28%, and those over 0.1 eV had the right sign in 96% of pairs. Ten phonon energies were 37% too low, largely as they leave out the ions beyond the cell.", "light": "Missed. All 16 energies were too low, by 0.45 eV on average (17%; DD-r²SCAN's missed by 12% and HISS's by 11%) and by up to 1.3 in ZnO, though changes over 0.2 eV within a host all had the right sign. Ten widths in GaN were within 11% on average, but their order was unreliable.", "cross_sections": "Missed badly. 30 of 44 got a value. The 16 that release under three times their relaxation energy were off by a median factor of 10, and by up to 10⁵. The other 14 were off by a median factor of about 6,000, and by up to 10¹⁰ or more, nearly all too low, as were all 7 at attractive centres.", "barriers": "Missed. The cross-sections' own had a value for only 11, which missed by 0.02 eV on average, or as much as their size. Of the 16 classical barriers on the curves, 8 were under 0.1 eV, and the rest were 0.12 to 2.3 eV. So a high barrier or a small cross-section here doesn't show that the real capture is slow."}, "known_error": "A random sample, of 69 levels of 25 defects, was repeated in HSE06 in a cell about twice as large, at one k-point. In gaps over 2 eV the levels moved by 0.3% of the gap on average, the relaxation energies by 1.5% of their mean and the barriers by 5% of theirs. In narrower gaps those were 1.3%, 7% and 27%, the last mostly in a few cases. Cross-sections typically moved under twofold, but at worst by over 10⁵ (in Ge). By the later, fuller set of those repeats, about one in nine distances between the minima, and one in seven Huang–Rhys factors, moved by 10% or more. Searching 26 crossings in all coordinates changed their barriers by about 20% of their mean, and lowered 5 by over 0.1 eV. In a small cell, VASP's HSE06 repeated 172 sums of the two relaxation energies to 0.3% of their mean in the wider gaps, and to 0.5% in the narrower. In one more it ended in another electronic state, and was 55% higher. A barrier that rests on an extended curve is rough. Searching 61 defects again, with three times the random moves, found a lower state at 7 of their 183 stable charges (4%).", "definitions": "Q is the mass-weighted distance along the straight line from the higher charge's minimum (x = 0) to the lower's (x = 1). A charge's relaxation energy is its energy at the other's structure above its own minimum. Its phonon energy is from the cell's curvature along Q about that minimum, and its Huang–Rhys factor counts the phonons in its relaxation. A barrier on the curves is the least classical energy at which the two states meet, with the carrier at its band's edge. Tunnelling or a crossing off the line can make a real activation energy far lower, and a repulsive centre's field adds to it. Marcus's is (released − λ)²/4λ, for the mean relaxation energy λ, where the two are within twofold. A capture is inverted if it releases more than the final charge's relaxation energy. Light's energies are vertical ones, between the level and that band's edge. They're given where they lie in the gap and both charges keep the carrier on the defect, and don't show that it glows. A width is at half height, for a Gaussian. It takes one vibration along the line for all those in the cell, and so is narrower than they would give wherever soft and stiff ones both take part. A cross-section is for direct capture by many phonons alone, into one final structure, and is the coefficient over √(3kT/m), with the density-of-states mass. It leaves out capture through excited or hydrogen-like states, other vibrations, Auger capture and light, so a real one can be far larger. The carrier is taken to be in its band, though many oxides trap holes by themselves. A host's atom between the sites, with an empty site beside it, has sometimes just swung aside by about 1 Å, with its bonds whole. A small v is a vacancy.", "notes_with_values_in_HSE06_unless_they_name_another_method": ["Some of these results are doubtful; see the notes after them."], "band_gap_eV": {"HSE06": 3.02, "DD-r²SCAN": 4.08, "HISS": 4.04, "r²SCAN": 1.79}, "level_above_valence_band_eV": {"HSE06": 0.27, "DD-r²SCAN": 0.58, "HISS": 0.51, "r²SCAN": -0.27}, "distance_between_the_minima_u½Å": {"HSE06": 1.93, "DD-r²SCAN": 1.99, "HISS": 2.13, "r²SCAN": 1.41}, "longest_move_of_an_atom_Å": {"HSE06": 0.1, "DD-r²SCAN": 0.1, "HISS": 0.11, "r²SCAN": 0.08}, "part_of_each_relaxation_energy_from_ions_beyond_the_cell_eV": 0.26, "states": [{"charge": 0, "net_spin_μB": 0, "structure_in_HSE06": "One Li lies on a 5-fold site of Zn, with 4 O at 1.85 to 2.00 Å. One N lies on a 4-fold site of O, with 2 Ga at 1.96 Å and 1 Zn at 2.03 Å. Those two atoms are 2.61 Å apart.", "relaxation_energy_eV": {"HSE06": 0.64, "DD-r²SCAN": 0.73, "HISS": 0.84, "r²SCAN": 0.39}, "phonon_energy_meV": {"HSE06": 30, "DD-r²SCAN": 32, "HISS": 33, "r²SCAN": 24}, "Huang_Rhys_factor": {"HSE06": 16.0, "DD-r²SCAN": 18.0, "HISS": 21.0, "r²SCAN": 8.9}}, {"charge": -1, "net_spin_μB": 1, "structure_in_HSE06": "One Li lies on a 5-fold site of Zn, with 4 O at 1.89 to 2.03 Å. One N lies on a 4-fold site of O, with 2 Ga at 1.91 Å and 1 Zn at 1.96 Å. Those two atoms are 2.57 Å apart.", "relaxation_energy_eV": {"HSE06": 0.77, "DD-r²SCAN": 0.87, "HISS": 0.99, "r²SCAN": 0.47}, "phonon_energy_meV": {"HSE06": 34, "DD-r²SCAN": 36, "HISS": 37, "r²SCAN": 30}, "Huang_Rhys_factor": {"HSE06": 19.0, "DD-r²SCAN": 20.0, "HISS": 23.0, "r²SCAN": 11.0}}], "electron_capture": {"reaction": "Li_Zn–N_O(0) + e⁻ → Li_Zn–N_O(-1)", "centre": "neutral", "energy_released_eV": {"HSE06": 2.75, "DD-r²SCAN": 3.5, "HISS": 3.53, "r²SCAN": 2.06}, "Marcus's_barrier_eV": {"HSE06": 1.48, "DD-r²SCAN": 2.28, "HISS": 1.85, "r²SCAN": 1.54}, "emitted_light_eV": {"HSE06": 1.98, "DD-r²SCAN": 2.63, "HISS": 2.53, "r²SCAN": 1.59}, "its_width_at_0_K_eV": {"HSE06": 0.46, "DD-r²SCAN": 0.48, "HISS": 0.51, "r²SCAN": 0.38}, "doubts_on_the_cross_section": "In HSE06 the capture releases over three times its relaxation energy, where one vibration gives far too little, and other routes usually take over. The coupling along the line is very weak, as it is where symmetry forbids it, so other vibrations, or a band just past the edge, may carry the capture.", "direct_multiphonon_cross_section_at_300_K_cm²": {"HSE06": "under 1e-24", "DD-r²SCAN": "under 1e-24", "HISS": "under 1e-24", "r²SCAN": "under 1e-24"}, "in_HSE06": {"coupling_eV_per_u½Å": 0.0032, "coupling_taken_at": "Li_Zn–N_O(0)", "Sommerfeld_factor_at_300_K": 1.0}}, "hole_capture": {"reaction": "Li_Zn–N_O(-1) + h⁺ → Li_Zn–N_O(0)", "centre": "attractive", "energy_released_eV": {"HSE06": 0.27, "DD-r²SCAN": 0.58, "HISS": 0.51, "r²SCAN": -0.27}, "barrier_on_the_curves_eV": {"HSE06": 0.06, "DD-r²SCAN": 0.01, "HISS": 0.04}, "Marcus's_barrier_eV": {"HSE06": 0.07, "DD-r²SCAN": 0.01, "HISS": 0.04, "r²SCAN": 0.28}, "absorbed_light_that_frees_the_carrier_eV": {"HSE06": 1.04, "DD-r²SCAN": 1.45, "HISS": 1.51, "r²SCAN": 0.2}, "doubts_on_the_cross_section": "An attractive centre often captures much faster through its hydrogen-like states. A value over 2.1e-14 cm² passes what s-wave scattering allows at 300 K, so it only shows that the capture is very fast.", "direct_multiphonon_cross_section_at_300_K_cm²": {"HSE06": 8e-15, "DD-r²SCAN": 7e-14, "HISS": 2.4e-14, "r²SCAN": 1.4e-19}, "its_range_among_the_hybrids_in_decades": 0.9, "in_HSE06": {"coupling_eV_per_u½Å": 0.018, "coupling_taken_at": "Li_Zn–N_O(0)", "Sommerfeld_factor_at_300_K": 18.0, "coefficient_at_300_K_cm³_per_s": 6.5e-08, "cross_section_cm²": {"150 K": 9.1e-15, "450 K": 7.7e-15}, "its_activation_energy_near_300_K_eV": 0.0}}, "agreement_between_methods": {"the_level_lies": {"in the gap's lower half": "HSE06, DD-r²SCAN and HISS", "outside the gap": "r²SCAN"}, "the_lower_barrier_on_the_curves_is": {"the hole's": "HSE06, DD-r²SCAN, HISS and r²SCAN"}, "the_electron's_capture_is": {"inverted": "HSE06, DD-r²SCAN, HISS and r²SCAN"}, "the_hole's_capture_is": {"not inverted": "HSE06, DD-r²SCAN, HISS and r²SCAN"}, "range_of_λ_among_the_hybrids_as_percent_of_its_mean": 26}, "atoms_in_HSE06": {"orbital_that_takes_the_carrier": "By Löwdin's projections at x = 0.5 and one k-point, which can make like atoms differ, it has 66% on N1 (mostly p), 6% on O2 (mostly p) and 6% on O3 (mostly p), and 2% on the half of the atoms that is furthest from the defect.", "bonds_and_near_distances_that_change_most_Å_from_0_to_-1": ["Zn1–N1 2.028 → 1.958", "Zn1–O4 2.235 → 2.296", "Ga2–N1 1.963 → 1.906", "Ga1–O5 1.949 → 2.005", "O6–Ga2 1.952 → 2.008", "Ga1–N1 1.962 → 1.906"], "columns": "atom | place at x = 0, in Å from the defect's middle | move to x = 1, in Å | moments at x = 0 and 1, in μB | Bader charges likewise", "nearest_atoms": ["Li1 | -0.07 -0.04 -1.30 | 0.04 0.02 0.06 | 0.00 0.01 | 0.89 0.90", "N1 | 0.07 0.04 1.30 | -0.04 -0.03 0.03 | 0.00 0.78 | -0.88 -1.19", "O1 | -0.07 -0.04 -3.15 | 0.01 0.00 0.02 | 0.00 0.00 | -1.34 -1.33", "Ga1 | 0.01 2.00 1.41 | 0.00 -0.08 -0.04 | 0.00 0.02 | 1.95 1.93", "Ga2 | 1.74 -0.99 1.41 | -0.07 0.04 -0.04 | 0.00 0.02 | 1.95 1.93", "O2 | 0.04 1.82 -0.65 | 0.00 0.07 -0.06 | 0.00 0.03 | -1.30 -1.37", "O3 | 1.60 -0.89 -0.65 | 0.06 -0.03 -0.07 | 0.00 0.02 | -1.31 -1.37", "O4 | -1.76 -1.02 -0.84 | -0.01 0.00 -0.03 | 0.00 0.01 | -1.37 -1.37", "Zn1 | -1.68 -0.97 1.39 | 0.01 0.01 0.03 | 0.00 0.03 | 1.34 1.31", "O5 | -0.01 1.89 3.36 | 0.00 0.03 0.02 | 0.00 0.02 | -1.31 -1.33", "O6 | 1.63 -0.95 3.36 | 0.03 -0.01 0.02 | 0.00 0.02 | -1.31 -1.33"]}, "curves_in_HSE06": {"columns": "x | Q in u½Å | the cell's energy in eV above its own minimum, of Li_Zn–N_O(0) | of Li_Zn–N_O(-1). Brackets mark a point that the curve leaves out, as one charge's electrons are changing their state there or before it, and a dash one that wasn't obtained.", "points": ["-2.49 | -4.79 | 2.598 | 5.845", "-1.83 | -3.53 | 1.401 | 3.952", "-1.21 | -2.33 | 0.605 | 2.444", "-0.60 | -1.15 | 0.145 | 1.293", "0.00 | 0.00 | 0.000 | 0.513", "0.25 | 0.48 | 0.025 | 0.290", "0.50 | 0.96 | 0.098 | 0.129", "0.75 | 1.44 | 0.218 | 0.032", "1.00 | 1.93 | 0.381 | 0.000", "1.52 | 2.93 | 0.844 | 0.141", "2.07 | 3.99 | (1.476) | 0.601", "2.63 | 5.08 | (2.257) | 1.399", "3.23 | 6.22 | – | 2.595"]}, "host_crystal": {"primitive_cell_Å": ["6.6346 0.0248 0.0275", "-1.6479 2.8543 0.0000", "1.6985 0.9806 8.6074"], "supercell_matrix": [[-2, -3, 1], [0, 3, -1], [-1, -3, -1]], "nearest_image_Å": 13.2, "means_over_directions_in_r²SCAN": {"optical_permittivity": 4.05, "static_permittivity": 11.9, "mean_longitudinal_optical_phonon_meV": 70}, "masses_of_one_band_and_valley_in_HSE06": {"electron": {"density_of_states": 0.25, "harmonic_mean": 0.25}, "hole": {"density_of_states": 2.1, "harmonic_mean": 1.7}}}, "notes_on_the_results": {"notes_with_values_in_HSE06_unless_they_name_another_method": ["This Li_Zn–N_O(0) lies 0.73 eV above the lowest that was found at that charge, and so is metastable. The level between the two charges' lowest states is at 1.00 eV from the valence band's edge.", "Li_Zn–N_O(0) is never the lowest charge (a negative U), by at least 0.30 eV: +3 and -1 are equal at 1.29 eV from the valence band's edge, though their lowest states and its own aren't all on one kind of site.", "At its own structure Li_Zn–N_O(0) has a lower electronic state than the one whose values are given: by 0.36 eV in HSE06 (net spin 2 μB), 0.58 eV in DD-r²SCAN (net spin 2 μB), 0.55 eV in HISS (net spin 2 μB) and 0.41 eV in r²SCAN (net spin 2 μB).", "At the other charge's structure Li_Zn–N_O(0) has a lower electronic state than the one whose values are given: by 0.53 eV in HSE06 (net spin 2 μB), 0.71 eV in DD-r²SCAN (net spin 2 μB), 0.65 eV in HISS (net spin 2 μB) and 0.54 eV in r²SCAN (net spin 2 μB).", "In r²SCAN the level lies outside the gap, so one of the two charges would give up its carrier to a band."]}, "run_times": ["HSE06 relaxation and search for lower electronic states in our DFT code, 4 runs (168 atoms): 24 to 66 s each on one H100.", "HSE06 in our DFT code: both charges' relaxations, the points of both curves, and the searches for lower electronic states (168 atoms): 325 s on one H100.", "HSE06 relaxation of the perfect supercell, and band edges in the primitive cell, in our DFT code (168 atoms): 20 s on one H200.", "HSE06 electron–phonon couplings with the band edges in our DFT code (168 atoms): 77 s on one H100.", "DD-r²SCAN in our DFT code: both charges' relaxations, the points of both curves, and the searches for lower electronic states (168 atoms): 396 s on one H100.", "DD-r²SCAN relaxation of the perfect supercell, and band edges in the primitive cell, in our DFT code (168 atoms): 27 s on one H200.", "HISS in our DFT code: both charges' relaxations, the points of both curves, and the searches for lower electronic states (168 atoms): 437 s on one H100.", "HISS relaxation of the perfect supercell, and band edges in the primitive cell, in our DFT code (168 atoms): 41 s on one H200.", "r²SCAN in our DFT code: both charges' relaxations, the points of both curves, and the searches for lower electronic states (168 atoms): 1,233 s on 32 vCPUs (AMD EPYC 9755).", "r²SCAN relaxation of the perfect supercell, and band edges in the primitive cell, in our DFT code (168 atoms): 18 s on 32 vCPUs (AMD EPYC)."]}